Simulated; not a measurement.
{"formula": "V3S5", "space_group": "P-1", "property": "phonon spectrum", "method": {"name": "harmonic phonons by finite displacements in r²SCAN", "program": "Our DFT code for the forces and phonopy 4.13 for the interpolation, with our own scripts for the force constants and sums", "known_error": "In our tests of r²SCAN, 11 of 136 crystals with a measured structure had an imaginary mode, and in 7 crystals whose lowest mode was at 20i to 73i cm⁻¹, VASP's lay within 9 cm⁻¹ of it."}, "notes": ["The force constants are from frozen waves at 8 distinct wavevectors, on a superlattice that is at least 11 Å across.", "The electrons are smeared by 0.15 eV, which weakens any anomaly that comes from the Fermi surface.", "The zone's boundary is listed only where a wave doubles the cell.", "The k-points can move a metal's low modes far: in our tests a denser mesh raised one by half in one metal, and made a large imaginary one real in another.", "The dispersion's lines are in the reciprocal axes of the conventional cell, and run from Γ up to the wave that doubles the primitive cell. A point with * is interpolated, which is least sure for the lowest branches, and can make a real mode imaginary.", "A negative frequency is an imaginary one.", "Wavevectors q are in the reciprocal axes of the conventional cell.", "The remaining notes are on the crystal's structure and ground state.", "Without a U, r²SCAN can turn an insulating sulfide or selenide with moments into a metal, as r²SCAN did GaV₄S₈ in our tests, though most such metals had no gap in HSE06 either.", "r²SCAN can give a metal moments that are too large, or that the real one lacks, and can choose the wrong order.", "r²SCAN's large moments on V made several metals' volumes over 5% too large in our tests."], "caution": "Some of these results are doubtful; see the notes after them.", "values": {"has_imaginary_modes": true, "most_imaginary_frequency_cm-1": -144, "most_imaginary_at": "q = (1/2, 1/2, 1/2)", "highest_frequency_cm-1": 407, "optical_frequencies_at_gamma_cm-1": [-119, 97, 104, 109, 132, 133, 139, 141, 151, 161, 163, 184, 187, 192, 217, 228, 234, 239, 244, 246, 252, 259, 263, 264, 267, 272, 277, 285, 285, 287, 288, 293, 302, 312, 314, 314, 320, 326, 328, 335, 337, 343, 352, 379, 401], "frequencies_at_zone_boundary_cm-1": {"q = (1/2, 1/2, 1/2)": [-144, 80, 92, 98, 102, 110, 118, 126, 126, 131, 134, 142, 143, 161, 175, 176, 197, 211, 227, 228, 242, 242, 246, 252, 255, 264, 268, 273, 273, 277, 283, 284, 285, 295, 297, 304, 311, 312, 319, 323, 329, 329, 333, 335, 344, 348, 382, 397], "q = (1/2, 0, 0)": [-132, 83, 95, 104, 104, 110, 117, 124, 124, 136, 138, 143, 164, 165, 174, 181, 188, 212, 226, 233, 236, 240, 242, 249, 253, 255, 266, 269, 272, 274, 282, 282, 288, 290, 292, 303, 307, 311, 314, 325, 325, 331, 338, 348, 351, 353, 384, 392], "q = (0, 0, 1/2)": [-119, 60, 68, 74, 80, 106, 112, 122, 128, 138, 142, 150, 152, 159, 160, 183, 198, 214, 226, 227, 242, 247, 251, 253, 254, 262, 265, 266, 268, 277, 277, 283, 284, 289, 292, 303, 309, 313, 317, 323, 328, 329, 330, 336, 351, 357, 382, 396], "q = (0, 1/2, 0)": [-116, 50, 74, 84, 88, 97, 114, 126, 129, 135, 140, 144, 150, 171, 174, 186, 189, 216, 221, 226, 240, 241, 247, 252, 257, 260, 265, 266, 275, 276, 281, 284, 288, 290, 295, 305, 308, 313, 322, 323, 327, 328, 332, 344, 345, 350, 379, 401], "q = (1/2, 1/2, 0)": [-114, 74, 86, 95, 104, 114, 118, 121, 129, 132, 140, 144, 145, 167, 174, 184, 189, 210, 227, 230, 236, 238, 249, 254, 256, 258, 267, 268, 269, 277, 278, 282, 291, 291, 302, 303, 309, 314, 316, 325, 327, 329, 334, 340, 345, 348, 381, 398], "q = (1/2, 0, 1/2)": [-108, 54, 79, 101, 109, 111, 114, 116, 130, 132, 139, 141, 158, 158, 161, 178, 191, 219, 229, 233, 234, 239, 242, 250, 255, 256, 270, 271, 273, 279, 280, 281, 288, 292, 300, 306, 309, 318, 319, 321, 330, 333, 337, 342, 345, 349, 383, 392], "q = (0, 1/2, 1/2)": [-107, 59, 68, 102, 102, 104, 115, 121, 124, 137, 146, 147, 155, 160, 172, 177, 198, 214, 216, 228, 236, 244, 250, 253, 256, 264, 266, 270, 270, 274, 279, 286, 287, 289, 295, 305, 308, 310, 319, 322, 328, 329, 336, 341, 344, 346, 375, 407]}, "dispersion_cm-1": {"(ζ, 0, 0)": {"ζ = 0": [-119, 0, 0, 0, 97, 104, 109, 132, 133, 139, 141, 151, 161, 163, 184, 187, 192, 217, 228, 234, 239, 244, 246, 252, 259, 263, 264, 267, 273, 277, 285, 285, 287, 288, 293, 302, 312, 314, 314, 320, 326, 327, 335, 337, 343, 352, 379, 401], "ζ = 1/4*": [-126, 48, 58, 86, 105, 110, 119, 123, 133, 133, 140, 148, 149, 166, 178, 182, 194, 218, 225, 231, 238, 244, 248, 250, 254, 259, 265, 266, 272, 277, 283, 286, 288, 290, 294, 304, 308, 310, 314, 319, 329, 331, 332, 340, 351, 352, 382, 396], "ζ = 1/2": [-132, 83, 95, 104, 104, 110, 117, 124, 124, 136, 138, 143, 164, 165, 174, 181, 188, 212, 226, 233, 236, 240, 242, 249, 253, 255, 266, 269, 272, 274, 282, 282, 288, 290, 292, 303, 307, 311, 314, 325, 325, 331, 338, 348, 351, 353, 384, 392]}, "(0, ζ, 0)": {"ζ = 0": [-119, 0, 0, 0, 97, 104, 109, 132, 133, 139, 141, 151, 161, 163, 184, 187, 192, 217, 228, 234, 239, 244, 246, 252, 259, 263, 264, 267, 273, 277, 285, 285, 287, 288, 293, 302, 312, 314, 314, 320, 326, 327, 335, 337, 343, 352, 379, 401], "ζ = 1/4*": [-117, 35, 45, 65, 93, 100, 117, 122, 129, 135, 143, 148, 153, 165, 181, 189, 191, 217, 226, 232, 238, 243, 247, 252, 260, 260, 264, 264, 273, 278, 282, 285, 287, 289, 295, 303, 310, 313, 317, 323, 327, 328, 333, 337, 347, 351, 379, 401], "ζ = 1/2": [-116, 50, 74, 84, 88, 97, 114, 126, 129, 135, 140, 144, 150, 171, 174, 186, 189, 216, 221, 226, 240, 241, 247, 252, 257, 260, 265, 266, 275, 276, 281, 284, 288, 290, 295, 305, 308, 313, 322, 323, 327, 328, 332, 344, 345, 350, 379, 401]}, "(0, 0, ζ)": {"ζ = 0": [-119, 0, 0, 0, 97, 104, 109, 132, 133, 139, 141, 151, 161, 163, 184, 187, 192, 217, 228, 234, 239, 244, 246, 252, 259, 263, 264, 267, 273, 277, 285, 285, 287, 288, 293, 302, 312, 314, 314, 320, 326, 327, 335, 337, 343, 352, 379, 401], "ζ = 1/4*": [-119, 34, 39, 61, 91, 99, 115, 122, 129, 140, 145, 151, 157, 161, 173, 185, 196, 216, 226, 231, 242, 246, 248, 252, 259, 259, 263, 267, 270, 276, 282, 285, 285, 289, 293, 301, 311, 314, 318, 319, 328, 328, 332, 336, 351, 353, 380, 399], "ζ = 1/2": [-119, 60, 68, 74, 80, 106, 112, 122, 128, 138, 142, 150, 152, 159, 160, 183, 198, 214, 226, 227, 242, 247, 251, 253, 254, 262, 265, 266, 268, 277, 277, 283, 284, 289, 292, 303, 309, 313, 317, 323, 328, 329, 330, 336, 351, 357, 382, 396]}}, "density_of_states": {"bin_width_cm-1": 25, "percent_of_modes": [0, 1, 2, 4, 7, 8, 6, 4, 3, 9, 13, 12, 11, 11, 2, 4, 1], "percent_imaginary": 2.1}, "mean_frequency_cm-1": null, "zero_point_energy_meV_per_atom": null, "vibrational_entropy_J_per_K_mol_atoms": null, "isochoric_heat_capacity_J_per_K_mol_atoms": null}, "structure": {"cell": {"a": 5.937, "b": 6.614, "c": 8.14, "alpha": 105.81, "beta": 111.58, "gamma": 91.55}, "sites": [["V", "1a", 0, 0, 0], ["V", "1e", 0.5, 0.5, 0], ["V", "2i", 0.1045, 0.7019, 0.2282], ["V", "2i", 0.3302, 0.0933, 0.5947], ["S", "2i", 0.0172, 0.9589, 0.6948], ["S", "2i", 0.1989, 0.4343, 0.6979], ["S", "2i", 0.2065, 0.3569, 0.0929], ["S", "2i", 0.3716, 0.8426, 0.1007], ["S", "2i", 0.4192, 0.746, 0.5118]], "relaxed_in": "r²SCAN", "starting_structure": "a calculated one from the Materials Project"}, "ground_state": {"method": "r²SCAN", "program": "our DFT code", "energy_above_hull_meV_per_atom": 25, "magnetic_order": "ferromagnetic", "kind_of_order_is_decided_in_this_method": false}, "notes_on_the_results": {"notes": ["The imaginary modes weren't calculated again with more k-points, although too few can make one where the bands are steep.", "There are imaginary modes at 8 of the 8 wavevectors that were calculated. The lowest calculated mode is 144i cm⁻¹ at q = (1/2, 1/2, 1/2). It has 73% of its kinetic energy on V and 27% on S. V moves furthest. So in r²SCAN the crystal would distort at 0 K, but that functional can invent such a mode in a magnetic metal. In our test it gave a stable ferromagnet (hcp Co) a mode of about 250i cm⁻¹ in two codes, where PBEsol has a real one at 266 cm⁻¹.", "The sums over the modes don't count as values, since they need every mode to be real. With every imaginary mode, which is 2.1% of all, taken as a real one of the same size, the sums over the zone give a mean frequency of 234 cm⁻¹, a zero-point energy of 43.6 meV per atom, and at 298 K an entropy of 25.7 and a heat capacity of 22.2 J/(K·mol of atoms). The lowest gap in the spectrum runs from 200 to 210 cm⁻¹.", "The forces are those of its calculated ferromagnetic order at 0 K.", "The remaining notes are on the crystal's structure and ground state.", "The magnetic order is undecided, since the lowest states are too close to rank with confidence."]}, "run_times": {"this_property": ["Our DFT code, r²SCAN single point, 234 runs (spin-polarised): from 41 s (16 atoms, 288 k-points) to 4.6 min (32 atoms, 144 k-points) on 16 vCPUs, summing to 10 h.", "phonopy, phonon spectrum and thermal properties from given force constants (16 atoms): 3 s on 4 vCPUs (Intel Xeon).", "phonopy, phonon density of states from given force constants (16 atoms): 2 s on 4 vCPUs (Intel Xeon).", "phonopy, phonon dispersion from given force constants (16 atoms): 1 s on 4 vCPUs (Intel Xeon).", "Together these used 168 vCPU-hours."]}}